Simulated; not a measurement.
{"formula": "CsAs4F13", "space_group": "I-4", "property": "orbital make-up of the electronic states", "method": {"name": "r²SCAN, with Löwdin's projections of the states", "program": "our DFT code", "known_error": "In our tests on 61 crystals, our DFT code and VASP agreed within 0.05 eV on a centre and 1 point on a share nine times in ten, but another choice of orbitals often changes a share by 10 to 60% of itself, and typically moves a centre by 0.1 eV, or by 0.3 for an early metal's d and 0.7 for a metal's p."}, "notes": ["Our DFT code projects the states on free atoms' orbitals, made orthogonal by Löwdin's method, and our own script averages over energy, so counts and shares are approximate.", "A shell's centre is the mean energy of the middle 80% of its filled states, over all its element's atoms, and its marks are the means around their 10% and 90% points. Its count includes its share of the bonds, so a formally empty shell has one too.", "What a shell has below the lowest energy that is counted, as in the 2s bands of N, O and F, is left out, so its count can be short.", "Energies are from the valence-band top, and states are counted down to −12 eV, or −17 for Cs 5p and As 4s. A shell may have gaps between its marks, so its centre is a mean and needn't be a level. Weight in a distant band can pull a mark far out, and the centre too.", "The shares of the highest filled and the lowest empty state are means over any states that are degenerate with them. Those within 0.3 eV can differ, since a flatter band nearby can outweigh that state.", "The rest of the states lies in shells that aren't named, such as most elements' outer s, or in no orbital, as between the atoms. Most metals' empty p shells aren't projected on, so their neighbours' counts and shares take in part of that weight.", "The empty d shell of Cs isn't projected on, so the other atoms' shares take in part of that weight.", "These states are calculated without spin–orbit coupling, which would split Cs 5p.", "The remaining notes are on the crystal's structure and ground state.", "The gap of a halide in r²SCAN is typically 25 to 35% too narrow, by our tests."], "structure": {"cell": {"a": 9.503, "c": 6.759}, "sites": [["Cs", "2a", 0, 0, 0], ["As", "8g", 0.0137, 0.3055, 0.4844], ["F", "2c", 0, 0.5, 0.25], ["F", "8g", 0.0764, 0.1658, 0.6367], ["F", "8g", 0.0835, 0.6463, 0.9237], ["F", "8g", 0.1141, 0.2409, 0.2885]], "relaxed_in": "r²SCAN", "starting_structure": "a measured one from the Crystallography Open Database"}, "values": {"filled_shells": {"Cs 5p": {"electrons_per_atom": 6.0, "centre_eV": -4.87, "lower_mark_eV": -5.5, "upper_mark_eV": -3.5}, "As 4s": {"electrons_per_atom": 1.6, "centre_eV": -5.98, "lower_mark_eV": -9.3, "upper_mark_eV": -0.2}, "As 4p": {"electrons_per_atom": 1.3, "centre_eV": -3.71, "lower_mark_eV": -5.3, "upper_mark_eV": -0.3}, "F 2p": {"electrons_per_atom": 5.6, "centre_eV": -3.2, "lower_mark_eV": -5.8, "upper_mark_eV": -1.5}}, "shares_within_0.3_eV_of_the_valence_band_top_percent": {"F 2p": 58, "As 4s": 26, "As 4p": 15, "the rest": 1}, "shares_within_0.3_eV_of_the_conduction_band_bottom_percent": {"As 4p": 72, "F 2p": 16, "the rest": 12}, "shares_of_the_highest_filled_state_percent": {"F 2p": 57, "As 4s": 27, "As 4p": 14, "the rest": 2}, "shares_of_the_lowest_empty_state_percent": {"As 4p": 75, "F 2p": 15, "the rest": 10}}, "ground_state": {"method": "r²SCAN", "program": "our DFT code", "energy_above_hull_meV_per_atom": 0, "magnetic_order": "none"}, "notes_on_the_results": {"notes": ["Cs 5p nowhere holds most of the states, so it has no band of its own."]}, "run_times": {"this_property": ["Our DFT code, r²SCAN single point with density of states (18 atoms, 5×5×5 k-mesh, 10×10×10 k-mesh for the density of states): 47 s on 16 vCPUs (AMD EPYC)."]}}